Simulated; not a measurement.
{"what": "Decomposition of BHI2 in the gas", "formula": "BHI2", "about": "The first step by which one uncharged molecule falls into two, in the gas, which competes with atomic layer deposition. Routes of several steps, chains of radicals, reactions between molecules and those on surfaces weren't searched, and any of them can be far faster. The molecule is a precursor, a co-reactant or a possible by-product of a cycle that deposits a conductor, and may never have been made. Formulas show which atoms are joined, and no multiple bonds.", "method": {"program": "The DFT code, in Gaussian basis sets, with all electrons and scalar relativity (X2C), but for the values that are marked as in plane waves.", "search": "The learned potential OrbMol-v2 searched each species' shapes, conformers and spins. It also ranked the breaking of every bond outside a ring, and the usual eliminations, in which an atom or group moves through a ring of up to six to another that then leaves. It sought the saddles of up to six with low products. DFT followed the loss of each ligand from a metal, and what the potential found likeliest of the rest. Retro-ene steps, those that break two bonds of a ring, and most within one alkyl group weren't searched.", "structures": "The lowest few forms of each low spin, and the saddles, were relaxed in PBE0-D3(BJ), which also gave the harmonic vibrations. That used x2c-TZVPPall on C and H, and the energies' basis on other atoms.", "energies": "Single points on those structures, each with a search for lower electronic states, in x2c-TZVPPall (quadruple zeta from K on) with added diffuse functions, and with no counterpoise correction. Open shells are unrestricted, and so is a singlet where that lowers it. Each species has the spin that is lowest in ωB97M-V, which is the main method, and a saddle has the molecule's. ωB97M(2) is a double hybrid, which can fail badly for a partly filled d shell.", "CCSD(T)": "On restricted Hartree–Fock orbitals, in x2c-TZVPPall, plus MP2's change on going to x2c-QZVPPall with added diffuse functions. Hf to Hg instead have cc-pwCVTZ-PP and cc-pwCVQZ-PP, with core potentials. The valence is correlated, with any shells just under it. It isn't extrapolated to a complete basis.", "plane_waves": "Four functionals that are used on metals' surfaces are shown for comparison, and enter no rate. They are PAW single points on the same structures and spins, with 10 Å or more between periodic images, and cutoffs centred on 510 or 570 eV. RPBE has no dispersion, and optB88-vdW is close kin to rev-vdW-DF2, so their agreement shows little.", "thermal_terms": "An ideal gas of rigid rotors with unscaled harmonic vibrations, in one conformer. The entropy of modes under about 100 cm⁻¹ is damped by Grimme's formula. All the methods share these terms, and the spin–orbit shift.", "charges_and_bond_orders": "Intrinsic charges come from the DFT code's own form of intrinsic atomic orbitals, and bond orders are Wiberg–Mayer indices in similar orbitals.", "rates": "A channel with a saddle has transition-state theory's rate, with no tunnelling. One without is a rough ceiling, as no path was calculated: the equilibrium constant, times the rate at which its products would rejoin at every collision of hard spheres 5 Å across. That ceiling and kT/h cap every channel. A barrier to rejoining, a change of spin or the need to line up can make the real rate lower by powers of ten. Each is then slowed to 100 Pa of N2 by Lindemann and Hinshelwood's formula, with strong collisions and harmonic states. They're forward rates alone, and an error of 10 kJ/mol changes one 8-fold at 300 °C. The shared entropies' error can be tenfold too, and isn't in the spread."}, "check_against_measurements": "A check on 9 measured activation energies (of β-hydride elimination from alkyls of B, Al and Ga, and of the decay of SiH4, Si2H6 and GeH4) missed its marks, as only 5 gave a saddle in PBE0. With ωB97M-V added for such saddles, 9 of the same cases give one, and ωB97M-V is off by a mean of 10 kJ/mol (6.3%), and most on Si2H6, whose saddle lies under its products. Its changes between like molecules are 83% off, and too few are clear for a verdict. On 36 measured main-group bond enthalpies (nearly all to H, halogens or alkyls, and none of them to Ga or In), ωB97M-V is off by a mean of 10 kJ/mol (3.1%), and passes the marks that were set beforehand. Those had too few cases like this molecule's fastest channel to check it. Against 5 measured rates of silanes' and aluminium alkyls' eliminations at high pressure, the rates were off by a mean factor of 18.1 in ωB97M-V, 19.8 in PBE0-D3(BJ) and 86.0 in r²SCAN-D4. As free-energy barriers, in ωB97M-V, 8 differences between them of over 0.2 eV (0.68 on average) were 29% off, and 100% had the right sign. So ωB97M-V missed our pass mark (tenfold, with differences under 50% off and 85% right in sign). No transition metal's rate was checked, nor the slowing at low pressure.", "searched": {"starts_of_the_molecule": 16, "channels_ranked_by_the_learned_potential": 4, "saddles_sought": 1, "saddles_that_it_found": 1}, "channels": [{"reaction": "BHI2 → BI + HI", "how": "H and I join and leave the same B", "products_less_the_molecule": {"enthalpy_at_298_K_kJ_per_mol": {"ωB97M-V": 335.0, "PBE0-D3(BJ)": 356.6, "r²SCAN-D4": 353.4, "ωB97M(2)": 344.0, "CCSD(T)": 324.2}, "agreement": "They agree on its sign, and span 32 kJ/mol, or 10% of ωB97M-V's.", "the_same_in_plane_waves": {"rev-vdW-DF2": 335.0, "r²SCAN+rVV10": 355.5, "optB88-vdW": 335.3, "RPBE": 317.5}, "spin–orbit_shift_within_those_kJ_per_mol (self-consistent two-component PBE0's)": -0.2, "PBE0-D3(BJ)_entropy_at_298_K_and_1_bar_J_per_mol_K": 133}, "saddle": {"notes": "It's the lowest of 16 tries with the learned potential, refined in PBE0-D3(BJ). It was followed downhill to both sides in PBE0-D3(BJ). In ωB97M-V's enthalpy it lies below the separate products.", "over_the_molecule": {"enthalpy_at_298_K_kJ_per_mol": {"ωB97M-V": 328.9, "PBE0-D3(BJ)": 346.5, "r²SCAN-D4": 345.5, "ωB97M(2)": 338.5, "CCSD(T)": 318.8}, "agreement": "They agree on its sign, and span 28 kJ/mol, or 8% of ωB97M-V's.", "the_same_in_plane_waves": {"rev-vdW-DF2": 328.1, "r²SCAN+rVV10": 346.8, "optB88-vdW": 327.6, "RPBE": 318.4}, "spin–orbit_shift_within_those_kJ_per_mol (self-consistent two-component PBE0's)": -0.2, "PBE0-D3(BJ)_entropy_at_298_K_and_1_bar_J_per_mol_K": 38}, "in_PBE0-D3(BJ)": {"imaginary_wavenumber_cm⁻¹": 108, "breaking": [{"bond": "B–H", "length_Å": 2.98, "PBE0_order": 0.0}, {"bond": "B–I", "length_Å": 3.491, "PBE0_order": 0.1}], "forming": [{"bond": "I–H", "length_Å": 1.611, "PBE0_order": 0.98}], "atoms_Å": "I 0.000 0.000 0.000; B -2.808 1.906 -0.820; H -0.213 1.486 0.584; I -3.943 0.656 -2.124"}}, "forward_rate_at_300_°C": {"log10_per_s_in_100_Pa_of_N2": {"ωB97M-V": -18.1, "PBE0-D3(BJ)": -19.9, "r²SCAN-D4": -19.7, "ωB97M(2)": -18.9, "CCSD(T)": -17.2}, "in_ωB97M-V": {"at_high_pressure": {"log10_per_s": -15.1, "Arrhenius_energy_kJ_per_mol": 330, "log10_of_the_prefactor_per_s": 15.0}, "log10_of_the_share_of_10_Pa_of_this_reactant_that_this_step_alone_would_split_at_equilibrium": -9.8}}}, {"reaction": "BHI2 → BHI + I", "how": "a covalent bond breaks", "products_less_the_molecule": {"enthalpy_at_298_K_kJ_per_mol": {"ωB97M-V": 337.8, "PBE0-D3(BJ)": 340.0, "r²SCAN-D4": 329.0, "ωB97M(2)": 346.4, "CCSD(T)": 341.7}, "agreement": "They agree on its sign, and span 17 kJ/mol, or 5% of ωB97M-V's.", "the_same_in_plane_waves": {"rev-vdW-DF2": 338.7, "r²SCAN+rVV10": 330.6, "optB88-vdW": 333.1, "RPBE": 314.9}, "spin–orbit_shift_within_those_kJ_per_mol (self-consistent two-component PBE0's)": -31.6, "PBE0-D3(BJ)_entropy_at_298_K_and_1_bar_J_per_mol_K": 133}, "ceiling_on_the_forward_rate_at_300_°C": {"log10_per_s_in_100_Pa_of_N2": {"ωB97M-V": -18.4, "PBE0-D3(BJ)": -18.6, "r²SCAN-D4": -17.7, "ωB97M(2)": -19.2, "CCSD(T)": -18.8}, "in_ωB97M-V": {"at_high_pressure": {"log10_per_s": -14.1, "Arrhenius_energy_kJ_per_mol": 337, "log10_of_the_prefactor_per_s": 16.6}, "log10_of_the_share_of_10_Pa_of_this_reactant_that_this_step_alone_would_split_at_equilibrium": -9.9}}}, {"reaction": "BHI2 → BI2 + H", "how": "a covalent bond breaks", "products_less_the_molecule": {"enthalpy_at_298_K_kJ_per_mol": {"ωB97M-V": 430.2, "PBE0-D3(BJ)": 406.2, "r²SCAN-D4": 399.8, "ωB97M(2)": 426.6, "CCSD(T)": 421.6}, "agreement": "They agree on its sign, and span 30 kJ/mol, or 7% of ωB97M-V's.", "the_same_in_plane_waves": {"rev-vdW-DF2": 413.3, "r²SCAN+rVV10": 399.7, "optB88-vdW": 411.8, "RPBE": 390.7}, "spin–orbit_shift_within_those_kJ_per_mol (self-consistent two-component PBE0's)": -0.7, "PBE0-D3(BJ)_entropy_at_298_K_and_1_bar_J_per_mol_K": 117}, "ceiling_on_the_forward_rate_at_300_°C": {"log10_per_s_in_100_Pa_of_N2": {"ωB97M-V": -26.2, "PBE0-D3(BJ)": -24.1, "r²SCAN-D4": -23.6, "ωB97M(2)": -25.9, "CCSD(T)": -25.4}, "in_ωB97M-V": {"at_high_pressure": {"log10_per_s": -22.4, "Arrhenius_energy_kJ_per_mol": 431, "log10_of_the_prefactor_per_s": 16.8}, "log10_of_the_share_of_10_Pa_of_this_reactant_that_this_step_alone_would_split_at_equilibrium": -14.5}}}], "these_channels_together": {"conditions": "10 Pa of the vapour in 100 Pa of N2. In ωB97M-V at 300 °C the fastest is BHI2 → BI + HI, which has the rate of its saddle. It's for single molecules, with no oligomer counted.", "fastest_of_them_at_300_°C": {"ωB97M-V": "BHI2 → BI + HI", "PBE0-D3(BJ)": "BHI2 → BHI + I", "r²SCAN-D4": "BHI2 → BHI + I", "ωB97M(2)": "BHI2 → BI + HI", "CCSD(T)": "BHI2 → BI + HI"}, "log10_of_the_forward_rate_per_s": {"100 °C": {"ωB97M-V": -33.9, "PBE0-D3(BJ)": -34.8, "r²SCAN-D4": -33.3, "ωB97M(2)": -35.0, "CCSD(T)": -32.5}, "200 °C": {"ωB97M-V": -24.2, "PBE0-D3(BJ)": -25.0, "r²SCAN-D4": -23.8, "ωB97M(2)": -25.1, "CCSD(T)": -23.2}, "300 °C": {"ωB97M-V": -17.9, "PBE0-D3(BJ)": -18.6, "r²SCAN-D4": -17.7, "ωB97M(2)": -18.7, "CCSD(T)": -17.2}, "400 °C": {"ωB97M-V": -13.6, "PBE0-D3(BJ)": -14.2, "r²SCAN-D4": -13.4, "ωB97M(2)": -14.2, "CCSD(T)": -13.0}}, "spread_across_methods_in_powers_of_ten": {"100 °C": 2.5, "200 °C": 1.9, "300 °C": 1.5, "400 °C": 1.2}, "°C_at_which_the_forward_rate_reaches_0.01_per_s": {"ωB97M-V": "over 800", "PBE0-D3(BJ)": "over 800", "r²SCAN-D4": "over 800", "ωB97M(2)": "over 800", "CCSD(T)": "over 800"}, "°C_at_which_BHI2 → BI + HI_alone_would_split_1%_of_10_Pa_of_its_reactant_at_equilibrium": {"ωB97M-V": "over 800", "PBE0-D3(BJ)": "over 800", "r²SCAN-D4": "over 800", "ωB97M(2)": "over 800", "CCSD(T)": "over 800"}}, "species": [{"species": "BHI2", "spin_in_ωB97M-V": "singlet", "in_PBE0-D3(BJ)": {"bond_lengths_Å": {"B–I": [2.1], "B–H": [1.19]}, "dipole_moment_D": 0.14, "highest_filled_level_eV": -7.65, "orbital_gap_eV": 5.27, "zero_point_energy_kJ_per_mol": 34.0, "entropy_at_298_K_J_per_mol_K": 307, "atoms_Å": "I 0.000 0.000 0.000; B -1.386 -0.822 -1.348; H -1.164 -1.889 -1.812; I -3.151 0.171 -1.904"}}, {"species": "BHI", "spin_in_ωB97M-V": "doublet", "in_PBE0-D3(BJ)": {"bond_lengths_Å": {"B–H": [1.19], "B–I": [2.08]}, "atoms_Å": "B 0.000 0.000 0.000; H 0.641 0.915 0.415; I 0.809 -1.781 -0.690"}}, {"species": "I", "spin_in_ωB97M-V": "doublet"}, {"species": "H", "spin_in_ωB97M-V": "doublet"}, {"species": "BI2", "spin_in_ωB97M-V": "doublet", "in_PBE0-D3(BJ)": {"bond_lengths_Å": {"B–I": [2.09]}, "atoms_Å": "I 0.000 0.000 0.000; B 1.613 0.934 -0.940; I 1.881 1.307 -2.976"}}, {"species": "BI", "spin_in_ωB97M-V": "singlet", "in_PBE0-D3(BJ)": {"bond_lengths_Å": {"B–I": [2.13]}, "atoms_Å": "B 0.000 0.000 0.000; I -1.051 1.808 -0.419"}}, {"species": "HI", "spin_in_ωB97M-V": "singlet", "in_PBE0-D3(BJ)": {"bond_lengths_Å": {"I–H": [1.61]}, "atoms_Å": "I 0.000 0.000 0.000; H -0.217 1.448 -0.671"}}], "relaxed_again_in_plane_waves": {"method": "From the same search, relaxed in rev-vdW-DF2 with the spin held, and with vibrations by finite differences. Its entropy is harmonic, at 1 bar, with softer modes raised to 50 cm⁻¹.", "species": [{"species": "BHI2", "in_rev-vdW-DF2": {"spin": "singlet", "entropy_at_298_K_J_per_mol_K": 308, "wavenumbers_cm⁻¹_(imaginary_as_negative)": "119 485 640 674 945 2628"}}]}, "run_times": ["search over shapes, conformers and spins, with the learned potential OrbMol-v2, 5 runs (2 to 4 atoms): 10 to 27 s each on 4 vCPUs (AMD EPYC).", "rev-vdW-DF2 relaxations and vibrations in plane waves, in the DFT code (4 atoms): 273 s on 8 vCPUs (AMD EPYC).", "single points in four functionals in plane waves, in the DFT code, 9 runs (1 to 4 atoms): 49 to 297 s each on 8 vCPUs (AMD EPYC).", "PBE0-D3(BJ) relaxations and vibrations, in the DFT code, 7 runs (1 to 4 atoms): 3 to 301 s each on 4 vCPUs (AMD EPYC).", "single points in four functionals, with PBE0's charges and bond orders, in the DFT code, 8 runs (1 to 4 atoms): 4 to 101 s each on 4 vCPUs (AMD EPYC).", "survey of the ways to fall apart, with the learned potential OrbMol-v2 (4 atoms): 24 s on 4 vCPUs (AMD EPYC).", "PBE0 single points without and with spin–orbit coupling, in the DFT code, 8 runs (1 to 4 atoms): 4 to 29 s each on 4 vCPUs (AMD EPYC).", "CCSD(T) in a triple-zeta basis, and MP2 in a quadruple-zeta one, in the DFT code, 3 runs (3 to 4 atoms): 11 to 36 s each on 8 vCPUs (AMD EPYC).", "CCSD(T) in a triple-zeta basis, and MP2 in a quadruple-zeta one, in the DFT code, 5 runs (1 to 3 atoms): 2 to 16 s each on 4 vCPUs (AMD EPYC).", "search for a saddle point, with the learned potential OrbMol-v2 (4 atoms): 64 s on 4 vCPUs (AMD EPYC).", "PBE0-D3(BJ) saddle search and vibrations, in the DFT code (4 atoms): 460 s on 4 vCPUs (AMD EPYC)."]}